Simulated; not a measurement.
{"formula": "NbSe2", "space_group": "P6_3/mmc", "property": "orbital make-up of the electronic states", "method": {"name": "r²SCAN+rVV10, with Löwdin's projections of the states", "program": "our DFT code", "known_error": "In our tests on 61 crystals, our DFT code and VASP agreed within 0.05 eV on a centre and 1 point on a share nine times in ten, but another choice of orbitals often changes a share by 10 to 60% of itself, and typically moves a centre by 0.1 eV, or by 0.3 for an early metal's d and 0.7 for a metal's p."}, "notes": ["Our DFT code projects the states on free atoms' orbitals, made orthogonal by Löwdin's method, and our own script averages over energy, so counts and shares are approximate.", "A shell's centre is the mean energy of the middle 80% of its filled states, over all its element's atoms, and its marks are the means around their 10% and 90% points. Its count includes its share of the bonds, so a formally empty shell has one too.", "Energies are from the Fermi level, and states are counted down to −17 eV. A shell may have gaps between its marks, so its centre is a mean and needn't be a level. Weight in a distant band can pull a mark far out, and the centre too.", "Densities of states are of both spins, and are converged to about 5%, except beside narrow peaks and in dips. Those at the Fermi level are averaged over about 0.1 eV, so beside a steep edge they take in its tail.", "The rest of the states lies in shells that aren't named, such as most elements' outer s, or in no orbital, as between the atoms. Most metals' empty p shells aren't projected on, so their neighbours' counts and shares take in part of that weight.", "These states are calculated without spin–orbit coupling, which would split Se 4p.", "The remaining notes are on the crystal's structure and ground state.", "r²SCAN+rVV10 can give a metal moments that are too large, or that the real one lacks, and can choose the wrong order."], "caution": "The crystal's structure or ground state is in some doubt; see the notes after the results.", "values": {"filled_shells": {"Nb 4d": {"electrons_per_atom": 4.1, "centre_eV": null, "lower_mark_eV": null, "upper_mark_eV": -0.7}, "Se 4p": {"electrons_per_atom": 4.3, "centre_eV": -3.05, "lower_mark_eV": -5.0, "upper_mark_eV": -1.2}}, "states_at_the_fermi_level_per_eV_per_atom": 0.33, "mean_states_per_eV_per_atom_in_ranges_from_the_fermi_level": {"−1.5 to 0 eV": 0.5, "−0.3 to 0 eV": 0.2, "0 to 0.3 eV": 0.6, "0 to 1.5 eV": 0.23}, "shares_at_the_fermi_level_percent": {"Nb 4d": 74, "Se 4p": 20, "the rest": 6}, "states_at_the_fermi_level_per_eV_per_atom_of_its_element": {"Nb 4d": 0.74, "Se 4p": 0.1}}, "structure": {"cell": {"a": 3.475, "c": 12.811}, "sites": [["Nb", "2b", 0, 0, 0.25], ["Se", "4f", "1/3", "2/3", 0.12]], "relaxed_in": "r²SCAN+rVV10", "starting_structure": "a measured one from the Crystallography Open Database"}, "ground_state": {"method": "r²SCAN+rVV10", "program": "our DFT code", "energy_above_hull_meV_per_atom": 0, "magnetic_order": "ferromagnetic", "kind_of_order_is_decided_in_this_method": false}, "notes_on_the_results": {"notes": ["Part of Nb 4d lies far down, among the s bands, which pull its lower mark down to −8.1 eV, and can pull its centre too, which comes out at −2.93 eV, so neither is given as a value.", "Within 1.5 eV of the Fermi level the density of states, per eV and atom and averaged over about 0.1 eV, is highest (1.00) at the lower end of that range. Within 1.5 eV of the Fermi level it is lowest (0.030) at +1.20 eV.", "The remaining notes are on the crystal's structure and ground state.", "The magnetic order is undecided, since the lowest states are too close to rank with confidence.", "The gap depends on the order: in r²SCAN+rVV10 and on the same k-points, another state, with opposed spins and no net moment, has a gap of 0.22 eV."]}, "run_times": {"this_property": ["Our DFT code, r²SCAN+rVV10 single point with density of states (6 atoms, 432 k-points, 2,420-point k-mesh for the density of states, spin-polarised): 16 s on 16 vCPUs (AMD EPYC)."]}}